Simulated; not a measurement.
{"step": "CHCCHCHCHCC* + O* → CCCHCHCHCC* + OH*", "face": "Rh(100)", "about": "Part of a network of reactions for the thermal atomic layer deposition of Rh on itself. The slab was cut from the crystal at rev-vdW-DF2's lattice (a = 3.811 Å), and is 7.6 Å thick, with its lowest 60% of atoms held. In rev-vdW-DF2 its surface energy is 14% above that of the lowest face that was tried, (111). In rev-vdW-DF2's tests of this slab with Cl, CO and an adatom, a finer k-mesh than the energies' moved an energy of adsorption by up to 0.01 eV (0.6%), a wider cell (where the site was the same) by 0.007 eV (0.4%), and more held layers by 0.02 eV (1.1%), where the percentages are of those energies' mean size.", "method": "Plane-wave PAW DFT in our DFT code. rev-vdW-DF2 made the structures and vibrations, from starts that learned potentials proposed, and r²SCAN+rVV10, optB88-vdW and RPBE are single points on those structures. optB88-vdW is close kin to rev-vdW-DF2, so their agreement shows little, and RPBE has no dispersion, so it binds large fragments too weakly. A star marks what is adsorbed. Each fragment is alone in its cell on a clean face, where a film that grows is crowded and rough. Energies are electronic, with no zero-point energy unless they say so. The slab is Rh80, with its lowest 48 atoms held, in a cell of 1.16 nm² by 25 Å, with a dipole correction. Its k-mesh is 2×2 shifted for structures and 3×3 for energies, which are extrapolated from a Gaussian smearing of 0.2 eV. Each energy had a search for lower electronic states. rev-vdW-DF2's also tested for a magnet, and the other methods have spin only where it found one. Wavenumbers are with the slab held still, so by the reduced mass the stretch of a bond to one of its atoms is too low, by up to about half where that atom is much the lighter. Reactants and products are each at their lowest found, and apart, from runs that aren't among those timed here. Atoms count as bonded within 1.22 times the sum of their covalent radii plus 0.1 Å, and hollows of different stacking aren't told apart.", "search": "The learned potential PET-MAD began 18 scans and 40 guesses with the bonds half made, and refined the lowest, which it also tried at 24 other places. Another learned potential climbed from 32 copies of the lowest tops. DFT tried 3 of the lowest paths, and a lower one may exist. Moves between sites and conformers are taken to be faster than the step. One calculator jumped between all these structures, which is the likely cause of any warning on its trajectory's energy.", "known_errors": ["Against 15 barriers of small molecules on Ru, Rh, Ir and NiAl, derived from measurements (three are those of functionals that match molecular beams, one of them RPBE), the mean absolute error was 0.41 eV (46% of the mean size) in rev-vdW-DF2, 0.50 (55%) in r²SCAN+rVV10, 0.35 (39%) in optB88-vdW and 0.16 (18%) in RPBE. On average rev-vdW-DF2 put the 7 from the gas 0.56 eV (77%) too low, the 5 splittings on the surface 0.29 eV (31%) too low and the 3 recombinations 0.28 eV (22%) too high. In rev-vdW-DF2, 29 differences between them of over 0.2 eV (0.87 on average) were 58% off, and 86% had the right sign. So rev-vdW-DF2 missed our pass mark (0.2 eV and 25%, with differences under 50% off and 85% right in sign). RPBE met it. Trends between faces are barely tested. No measured case had a halogen, a precursor or a large ligand, or was on Mo or a silicide.", "A random 162 steps were searched again on PET-MAD alone, about three times as hard and from another seed. In rev-vdW-DF2 its top was over 0.1 eV lower (about 14% of a typical barrier) in 24, and that much higher in 11. Only 10 of the lower ones were converged saddles that lead to the products, and those were at most 0.5 eV lower.", "As a test of the program alone, VASP made r²SCAN+rVV10 single points on the same structures for 1099 steps of smaller fragments without spin. Its barriers differed from our DFT code's by a mean 0.004 eV (0.6% of their mean size), and by at most 0.03."], "outcome": "The top is a saddle that was converged on DFT's forces, with a negative curvature along its mode. DFT relaxations from its two sides gave the structures before and after it. Those could stop at 0.05 eV/Å, so either may be a shelf and no true minimum.", "top_above_the_reactants_eV": {"rev-vdW-DF2": 1.32, "r²SCAN+rVV10": 1.43, "optB88-vdW": 1.36, "RPBE": 1.34, "range": "0.11 eV, 8% of their mean size (0.11 eV without RPBE)"}, "reaction_energy_eV": {"rev-vdW-DF2": 0.25, "r²SCAN+rVV10": 0.21, "optB88-vdW": 0.27, "RPBE": 0.17, "range": "0.10 eV, 44% of their mean size (0.06 eV without RPBE)", "signs": "agree"}, "rates": {"about": "By transition-state theory, at kT/h over the highest in free energy of the top and the two sides, with no tunnelling, diffusion or count of equivalent paths. Where two fragments meet, a constant is per site, and is to be multiplied by both coverages. The adsorbate's atoms vibrate harmonically on a rigid slab, with imaginary modes and those under 50 cm⁻¹ raised to that, which understates the entropy of what is loosely bound.", "°C": [200, 300, 400], "forward": {"rev-vdW-DF2_zero_point_change_to_the_top_eV": -0.13, "rev-vdW-DF2_prefactor_over_the_top_at_300_°C_per_s": "5.3e+12", "log10_rate_constant_per_s": {"rev-vdW-DF2": [0.0, 2.2, 3.8], "r²SCAN+rVV10": [-1.2, 1.3, 3.0], "optB88-vdW": [-0.4, 1.9, 3.5], "RPBE": [-0.2, 2.0, 3.7], "range": [1.2, 0.9, 0.8], "range_without_RPBE": [1.2, 0.9, 0.8]}}, "backward": {"rev-vdW-DF2_zero_point_change_to_the_top_eV": -0.16, "rev-vdW-DF2_prefactor_over_the_top_at_300_°C_per_s": "3.8e+12", "log10_rate_constant_per_s": {"rev-vdW-DF2": [2.8, 4.5, 5.7], "r²SCAN+rVV10": [1.2, 3.2, 4.6], "optB88-vdW": [2.6, 4.3, 5.6], "RPBE": [1.7, 3.6, 5.0], "range": [1.6, 1.3, 1.1], "range_without_RPBE": [1.6, 1.3, 1.1]}}}, "in_rev-vdW-DF2": {"apart": {"CHCCHCHCHCC*": "C to 4 Rh; C to 2 Rh (×3); C to 1 Rh (×3)", "O*": "O to 4 Rh", "CCCHCHCHCC*": "C to 4 Rh (×2); C to 2 Rh (×2); C to 1 Rh (×3)", "OH*": "O to 2 Rh"}, "along_the_path": {"before": {"eV_against_the_top_on_the_structures_mesh": -1.2, "parting_C10–H11_Å": 1.1, "forming_H11–O12_Å": 2.94, "bonded": "C to 4 Rh; C to 2 Rh (×3); C to 1 Rh (×3); O to 2 Rh"}, "top": {"eV_against_the_top_on_the_structures_mesh": 0.0, "parting_C10–H11_Å": 1.37, "forming_H11–O12_Å": 1.35, "bonded": "C to 4 Rh; C to 2 Rh (×3); C to 1 Rh (×3); O to 2 Rh"}, "after": {"eV_against_the_top_on_the_structures_mesh": -1.11, "parting_C10–H11_Å": 2.84, "forming_H11–O12_Å": 0.98, "bonded": "C to 4 Rh (×2); C to 2 Rh (×2); C to 1 Rh (×3); O to 2 Rh"}}, "at_the_top": {"bonds_to_the_slab_Å": {"C1–Rh(s)": [1.97, 2.0, 2.4, 2.43], "C2–Rh(s)": [2.02, 2.1], "C3–Rh(s)": [2.25], "C5–Rh(s)": [2.38], "C7–Rh(s)": [2.14], "C9–Rh(s)": [2.07, 2.14], "C10–Rh(s)": [2.0, 2.01], "O12–Rh(s)": [1.99, 2.0]}, "own_bonds_Å": {"C1–C2": 1.38, "C2–C3": 1.42, "C3–C5": 1.46, "C5–C7": 1.47, "C7–C9": 1.44, "C9–C10": 1.42, "C10–H11": 1.37}, "bader_charge_e": -1.45, "bader_charges_e": {"C1": -0.27, "C2": -0.25, "C3": -0.02, "C5": -0.07, "C7": -0.05, "C9": -0.19, "C10": -0.39, "O12": -0.85}, "work_function_eV": {"clean": 5.37, "with_it": 4.95}, "d_band_centre_of_the_bonded_atoms_when_clean_eV": -1.69, "largest_move_of_a_slab_atom_Å": 0.2, "wavenumbers_cm-1": "1704i 133 178 244 309 320 348 353 398 417 423 432 458 471 483 511 534 605 718 775 813 843 897 924 986 1037 1133 1204 1257 1292 1338 1372 1457 3022 3037 3055", "structure_Å": "C1 0.00 0.00 1.10; C2 -1.30 0.06 1.57; C3 -2.35 -0.72 2.12; H4 -2.13 -1.59 2.74; C5 -3.71 -0.20 2.16; H6 -4.41 -0.78 2.77; C7 -3.98 1.24 2.12; H8 -4.82 1.60 2.73; C9 -3.11 2.21 1.50; C10 -3.05 3.62 1.36; H11 -3.04 4.94 1.71; O12 -3.03 6.28 1.49; Rh(s) -1.70 1.48 0.18; Rh(s) -1.69 -1.35 0.06; Rh(s) 1.01 1.40 0.10; Rh(s) 1.06 -1.32 0.09; Rh(s) -4.36 -1.24 0.12; Rh(s) -4.45 1.40 0.03; Rh(s) -4.46 4.06 0.01; Rh(s) -1.61 4.07 0.03; Rh(s) -4.39 6.77 0.12; Rh(s) -1.66 6.75 0.11"}}, "run_times": ["a search for a fragment's poses with the learned potential PET-MAD (91 atoms): 1,094 s on 16 vCPUs (Intel Xeon).", "a search for a step's saddles with the learned potential PET-MAD (92 atoms): 989 s on 16 vCPUs (Intel Xeon).", "rev-vdW-DF2 search for a saddle and its ends in our DFT code, with the learned potential PET-MAD choosing the steps, 2 runs (92 atoms): 521 to 1,223 s each on 16 vCPUs (AMD EPYC).", "rev-vdW-DF2 relaxation of a slab in our DFT code (80 atoms): 67 s on 16 vCPUs (Intel Xeon).", "rev-vdW-DF2 single point on a slab in our DFT code, with a search for lower electronic states, 3 runs (80 to 92 atoms): 36 to 509 s each on 16 vCPUs (AMD EPYC).", "r²SCAN+rVV10 single point on a slab in our DFT code, with a search for lower electronic states, 2 runs (80 to 92 atoms): 157 to 250 s each on 16 vCPUs (AMD EPYC).", "optB88-vdW single point on a slab in our DFT code, with a search for lower electronic states, 2 runs (80 to 92 atoms): 73 to 129 s each on 16 vCPUs (AMD EPYC, Intel Xeon).", "RPBE single point on a slab in our DFT code, with a search for lower electronic states, 2 runs (80 to 92 atoms): 61 to 153 s each on 16 vCPUs (AMD EPYC, Intel Xeon).", "searches for saddles and their ends with a learned potential, and not DFT (92 atoms): 20 s on one shared H100.", "rev-vdW-DF2 force constants of an adsorbate by finite differences in our DFT code, 2 runs (92 atoms): 741 to 1,480 s each on 16 vCPUs (AMD EPYC, Intel Xeon)."]}